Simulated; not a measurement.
{"series": "The residual resistivity of NbSi2 (C40) with Nb on sites of Si", "what_changes": "their number", "about": "These values are gathered from the members' own records, and the series may have further members that aren't given here. A pair of members is compared in the methods that have both. The methods disagree on it if two put it in opposite orders, each by more than any stated margin, and it's otherwise too close to tell if one is within that margin. Signs are counted likewise. A percentage is null where the mean size is within the margin. Agreement between methods doesn't show that they're right.", "quantities": [{"quantity": "the residual resistivity, in µΩ·cm", "methods_and_checks": ["The Kubo–Greenwood formula on plane-wave DFT in VASP, with our own extrapolation from an added scattering rate η to none, in three random supercells of about 200 sites, with their atoms at rest after relaxations by a learned potential and then PBEsol. The cells' scatter leaves a value unsure by several per cent or more, in all the methods alike, so close members' order is unsure. We didn't calculate whether a crystal would hold so much disorder. We compared about 680 of our results with about 3 defects for each 100 sites, in PBEsol, with the dilute limit by another method and program, which they needn't match exactly. In hosts with ample carriers, about 530 defects with no spin gave a median of 0.99 times that limit, with four fifths between 0.78 and 1.22 times, and all between 0.3 and 2.5. Another 70 weak scatterers, whose limit is under 5 µΩ·cm, gave 0.8 to 2.3 times, and 34 that were run with spin 0.2 to 1.9. In semimetals and other hosts with few carriers, 46 gave 0.1 to 3.3 times. That leaves out the cases that we call unresolved and ten whose guests lay in another place, and no larger amount was compared. The functionals share these errors, so their spread is no bound on them. This method narrowly passed its lab check on crystals. r²SCAN (or PBEsol, for three with moments) was off by a factor of 1.32 on average, where our limit for passing is 1.35, against the measured residual resistivities of 21 crystals with 2 to 26% of vacancies or solutes. It gave 0.6 to 1.3 times the measured value, but 3.5 times for one nitride whose perfect crystal is unstable. It put in the right order all ten pairs that differ only in amount, and whose measured values differ by over 20%. None had interstitials or exchanged atoms, and none was of NiAl, TiN, Ru, Mo, Rh or Ir."], "members": [{"member": "3.2 for each 100 of all its sites, which is 5% of its Si sites", "r²SCAN": 124.0, "PBEsol": 127.0, "LDA": 128.0}, {"member": "5.8 for each 100 of all its sites, which is 9% of its Si sites", "r²SCAN": 185.0, "PBEsol": 181.0, "LDA": 181.0}, {"member": "12.2 for each 100 of all its sites, which is 18% of its Si sites", "r²SCAN": 200.0, "PBEsol": 193.0, "LDA": 192.0}], "agreement": {"margin": 2.0, "all methods": {"on_each_member's_sign": {"agree": 3, "disagree": 0}, "on_each_pair's_order": {"agree": 3, "disagree": 0}}, "PBEsol against r²SCAN": {"on_each_member's_sign": {"agree": 3, "disagree": 0}, "on_each_pair's_order": {"agree": 3, "disagree": 0}, "mean_difference": -2.67, "mean_absolute_difference_as_percent_of_the_mean_size": 2.8, "mean_absolute_difference_in_changes_between_members_as_percent_of_their_mean_size": 13.2}, "LDA against r²SCAN": {"on_each_member's_sign": {"agree": 3, "disagree": 0}, "on_each_pair's_order": {"agree": 3, "disagree": 0}, "mean_difference": -2.67, "mean_absolute_difference_as_percent_of_the_mean_size": 3.1, "mean_absolute_difference_in_changes_between_members_as_percent_of_their_mean_size": 15.8}}}]}